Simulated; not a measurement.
{"formula": "MgTiSiO5", "space_group": "Cc", "property": "electric field gradients and quadrupole couplings", "method": {"name": "r²SCAN", "program": "dft", "known_error": "In our tests on 74 crystals, 83 quadrupole couplings of various elements lay typically 10% from the measured ones, and within 25% four times in five, though small ones can be far off."}, "notes": ["The gradients are for atoms at rest. Vzz is the tensor's principal value of largest size. A coupling is the size of eQVzz/h, for the isotope's tabulated quadrupole moment Q (Stone, IAEA, INDC(NDS)-0833, 2021). A site's number counts its element's sites in the structure's order.", "The remaining notes are on the crystal's structure and ground state.", "In a wide-gap oxide of Ti, V, Nb, Ta, Mo or W, the gap in r²SCAN is typically 0 to 15% below the measured edge of absorption, by our tests."], "caution": "Some of these results are doubtful; see the notes after them.", "values": {"sites": {"Mg": {"Vzz_1e21_V_per_m2": -2.56, "asymmetry": 0.26, "isotope": "25Mg", "quadrupole_coupling_size_MHz": 12.3, "highest_NQR_line_MHz": 3.65}, "Ti": {"Vzz_1e21_V_per_m2": -5.88, "asymmetry": 0.8, "Vzz_axis": "towards a neighbouring O", "isotope": "49Ti", "quadrupole_coupling_size_MHz": 35.1, "highest_NQR_line_MHz": 7.01}, "Si": {"Vzz_1e21_V_per_m2": -1.19, "asymmetry": 0.83}, "O1": {"Vzz_1e21_V_per_m2": 4.98, "asymmetry": 0.69, "isotope": "17O", "quadrupole_coupling_size_MHz": 3.08, "highest_NQR_line_MHz": 0.858}, "O2": {"Vzz_1e21_V_per_m2": -2.2, "asymmetry": 0.95, "isotope": "17O", "quadrupole_coupling_size_MHz": 1.36, "highest_NQR_line_MHz": 0.363}, "O3": {"Vzz_1e21_V_per_m2": 5.36, "asymmetry": 0.9, "isotope": "17O", "quadrupole_coupling_size_MHz": 3.32, "highest_NQR_line_MHz": 0.891}, "O4": {"Vzz_1e21_V_per_m2": -4.76, "asymmetry": 0.76, "isotope": "17O", "quadrupole_coupling_size_MHz": 2.95, "highest_NQR_line_MHz": 0.811}, "O5": {"Vzz_1e21_V_per_m2": 5.1, "asymmetry": 0.26, "isotope": "17O", "quadrupole_coupling_size_MHz": 3.16, "highest_NQR_line_MHz": 0.935}}}, "structure": {"cell": {"a": 6.817, "b": 8.139, "c": 7.076, "beta": 115.12}, "sites": [["Mg", "4a", 0, 0.1771, 0], ["Ti", "4a", 0.0668, 0.5108, 0.3018], ["Si", "4a", 0.0835, 0.1583, 0.5641], ["O", "4a", 0.0221, 0.2549, 0.7336], ["O", "4a", 0.0647, 0.4149, 0.0656], ["O", "4a", 0.1728, 0.2883, 0.4447], ["O", "4a", 0.2486, 0.0078, 0.681], ["O", "4a", 0.3795, 0.447, 0.901]], "relaxed_in": "r²SCAN", "starting_structure": "a calculated one from the Alexandria database"}, "ground_state": {"method": "r²SCAN", "program": "dft", "energy_above_hull_meV_per_atom": 62, "magnetic_order": "none"}, "notes_on_the_results": {"notes": ["Where the asymmetry is near 1, Vzz's sign and axis say little.", "The remaining notes are on the crystal's structure and ground state.", "The crystal's relaxation moved far from the starting structure."]}, "run_times": {"this_property": ["r²SCAN single point with electric field gradients (16 atoms, 245 k-points): 9 s on 16 vCPUs (AMD EPYC)."]}}